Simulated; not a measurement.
{"formula": "FrCeS2", "space_group": "R-3m", "property": "electric field gradients and quadrupole couplings", "method": {"name": "r²SCAN+rVV10", "program": "dft", "known_error": "In our tests on 74 crystals, none a known magnet or with a U, 83 quadrupole couplings lay typically 10% from the measured ones, but small ones can be far off, and in four salts with nearly degenerate d orbitals Fe's Mössbauer splittings were mostly 1.6 to 3 times too large."}, "notes": ["The gradients are for atoms at rest. Vzz is the tensor's principal value of largest size. A coupling is the size of eQVzz/h, for the isotope's tabulated quadrupole moment Q (Stone, IAEA, INDC(NDS)-0833, 2021).", "Spin–orbit coupling is left out, which can move the gradients at and beside Ce. In our tests it moved some heavy elements' by next to nothing, and Bi's in Bi₂Se₃ by over half.", "We haven't compared a gradient at Fr with measurement, so the known error doesn't cover it.", "The gradients are those of the magnetic state, whose order, uneven filling of the orbitals or slight distortion can give a site a gradient or an asymmetry that the structure's symmetry forbids. Where it makes a site's atoms differ, the largest is given. An NQR line leaves out the hyperfine field of that order, which would split it.", "The remaining notes are on the crystal's structure and ground state.", "Nearly all the compounds of Fr from which the hull is built are copies of like elements' compounds, so a missing competing phase is likelier than usual.", "r²SCAN leaves the 4f electron of trivalent Ce at the Fermi level, which can make an insulator a metal. A partly filled 4f shell has several states in r²SCAN, and a calculation can end in one that is up to 0.1 eV per atom above the lowest.", "Beside the open 4f shell of trivalent Ce, Eu or Yb, the gap in r²SCAN+rVV10 usually opens at the 4f levels, and was 4 to 8 times too narrow in our tests on five oxides.", "r²SCAN+rVV10 can choose the wrong magnetic order, or give one to a crystal that really has none."], "caution": "The crystal's structure or ground state is in some doubt; see the notes after the results.", "values": {"sites": {"Fr": {"Vzz_1e21_V_per_m2": -37.9, "asymmetry": 0.0}, "Ce": {"Vzz_1e21_V_per_m2": null}, "S": {"Vzz_1e21_V_per_m2": 0.27, "asymmetry": 0.0, "Vzz_axis": "along c", "isotope": "33S", "quadrupole_coupling_size_MHz": 0.461, "highest_NQR_line_MHz": 0.231}}}, "structure": {"cell": {"a": 4.27, "c": 24.544}, "sites": [["Fr", "3a", 0, 0, 0], ["Ce", "3b", 0, 0, 0.5], ["S", "6c", 0, 0, 0.2277]], "relaxed_in": "r²SCAN+rVV10", "starting_structure": "a guess, made by putting other elements into another crystal's structure, with its cell estimated from like compounds, by learned potentials and a fit to DFT's volumes"}, "ground_state": {"method": "r²SCAN+rVV10", "program": "dft", "energy_above_hull_meV_per_atom": 0, "magnetic_order": "ferromagnetic", "kind_of_order_is_decided_in_this_method": false}, "notes_on_the_results": {"notes": ["In 10²¹ V/m², Vzz comes out as +5.66 (asymmetry 0.00) at Ce. That isn't given as a value, since the f shell may be partly filled, and this calculation can't be relied on for which of its orbitals are filled.", "By Löwdin's projections, S's p orbital along the axis of Vzz holds 1.66 electrons, and the two across it 1.64 each on average. These counts move charge from anions to cations, so they compare only between sites with like neighbours, and to about 0.03 electron. In our tests an imbalance of under 0.2 electron followed the gradient poorly.", "The remaining notes are on the crystal's structure and ground state.", "The magnetic order is undecided, since the lowest states are too close to rank with confidence.", "The gap depends on the order: in r²SCAN+rVV10 and on the same k-points, another state, with opposed spins and no net moment, has a gap that is 0.07 eV wider."]}, "run_times": {"this_property": ["r²SCAN+rVV10 single point with electric field gradients (4 atoms, 512 k-points, spin-polarised): 1.8 min on 4 vCPUs (Intel Xeon).", "r²SCAN+rVV10 single point (4 atoms, 512 k-points, spin-polarised): 90 s on 4 vCPUs (Intel Xeon).", "Together these used 13 vCPU-minutes."]}}